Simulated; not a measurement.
{"material": "amorphous Si₈₆N₁₄ at 2.344 g/cm³", "family": "covalent amorphous films", "design": {"base": "Si", "second": "N", "second_percent": 14, "third": null, "third_percent": 0, "fourth": null, "fourth_percent": 0, "packing": 96}, "nominal_atomic_percent": {"N": 14.0, "Si": 86.0}, "method": "Learned potentials (NEPs) cooled 6 melts of about 100 atoms (starting temperature 2700 to 3000 K) at 4.9 to 79 K/ps, at the design's density. Of several coolings of each, the amorphous one of lowest energy was annealed by the learned potential PET-MAD. The amorphous ones were 6 from NEP89. r²SCAN+rVV10 then relaxed each glass's atoms at 0 K. Springs hindered gas molecules from forming while it was hot, and where there is Si they also hinder any O from bonding to C or H. The density is an input. So fast a quench leaves far more dangling bonds than a real film has, and the composition may really crystallise or unmix. VASP then calculated the cells in r²SCAN+rVV10 at one k-point, without spin. A cell counts as relaxed if no force is over 0.15 eV/Å. A learned potential proposes how the ions follow a strain or a field, and directions in which it slides are pinned. That can leave one cell's modulus a fifth too high. The moduli are Voigt's averages, an upper bound. Neighbours are counted within 0.4 Å of the sum of their covalent radii but not across four-membered rings, and their means are over the atoms other than hydrogen. The mean bond length averages each kind of bond's median, and leaves out bonds to hydrogen. The formation energy is from the elements' crystals and molecules, whose runs had their own cutoff and k-meshes, with no correction. The electrons' responses are plain r²SCAN's. The spectrum is of independent electrons on a finer mesh, with the empty bands raised by HSE06's shift. The index is at 633 nm, from ε∞ in a finite field, with that spectrum's dispersion. A defect's absorption can pull a cell's index below √ε∞.", "check_against_measurements": {"summary": "Against measurements on deposited films, at their measured densities, this method's mean error, and its root-mean-square error in a change, were: Young's modulus 15% high and 31% (9 cases, and 4 with no value); index 31% high and 76% (10 cases, and 7 with no value); dielectric constant κ 4% low and 23% (13 cases, and 1 with no value). Over amorphous materials of all sorts, they were 1% high and 2% for 50 bond lengths, and 1% high and 13% for 53 coordination numbers. The index did no better than predicting no change. No formation energy or thermal conductivity was compared.", "properties": {"Young's modulus": {"bar": "missed, with an error in a change of 31%, against a bar of 22% and 143% for predicting no change", "least_change_taken_as_resolved": "37%"}, "dielectric constant κ": {"bar": "missed, with an error in a change of 23%, against a bar of 15% and 40% for predicting no change", "least_change_taken_as_resolved": "27%"}, "mean bond length": {"bar": "missed, with an error in a change of 2.7% among films, against a bar of 2% and 22% for predicting no change", "least_change_taken_as_resolved": "4%"}, "mean coordination number": {"bar": "missed, with an error in a change of 13% (15% among films), against a bar of 10% and 69% for predicting no change", "least_change_taken_as_resolved": "17%"}}, "failed": {"refractive index": "an error in a change of 76%, against a bar of 3.5% and 18% for predicting no change"}}, "density_g_per_cm3": {"mean": 2.344, "standard_error": 0.0, "cells": 6}, "youngs_modulus_gpa": {"mean": 122.926, "standard_error": 2.965, "cells": 6}, "mean_coordination": {"mean": 3.827, "standard_error": 0.007, "cells": 6}, "mean_bond_length_angstrom": {"mean": 2.236, "standard_error": 0.003, "cells": 6}, "formation_energy_ev_per_atom": {"mean": 0.009, "standard_error": 0.009, "cells": 6}, "pressure_gpa": {"mean": -1.501, "standard_error": 0.314, "cells": 6}, "reuss_lower_bound_on_youngs_modulus_gpa": 120.68, "neighbours": {"N": {"Si": {"number": 3.0, "median_distance_angstrom": 1.766}}, "Si": {"N": {"number": 0.488, "median_distance_angstrom": 1.766}, "Si": {"number": 3.473, "median_distance_angstrom": 2.368}}}, "notes_on_the_results": {"remarks": ["Cell 1 gave no response to a field. Its gap in r²SCAN is under 0.25 eV, which is too narrow for a finite field.", "Cell 2 gave no response to a field. Its ε∞ was very uneven or far too large, as a level in the gap can make it, and is left out.", "Cell 3 gave no response to a field. Its gap in r²SCAN is under 0.25 eV, which is too narrow for a finite field.", "Cell 4 gave no response to a field. Its gap in r²SCAN is under 0.25 eV, which is too narrow for a finite field.", "HSE06's highest filled and lowest empty levels at Γ, which may be a defect's, lie 0.26, 0.26, 0.27, 0.35 eV apart in the cells. It puts the six levels on each side of the gap 0.33 eV further apart, on average, than r²SCAN does."]}, "run_times": ["melt and quenches on learned NEPs in LAMMPS, and an anneal on PET-MAD-S 1.6, 6 runs (100 atoms): 4,361 to 4,563 s each on 4 vCPUs (AMD EPYC).", "r²SCAN+rVV10 relaxation in VASP, 6 runs (100 atoms): 287 to 1,006 s each on 16 vCPUs (AMD EPYC, Intel Xeon).", "r²SCAN response to a field in VASP, with no result, 3 runs: 66 to 140 s each on 16 vCPUs (AMD EPYC, Intel Xeon).", "r²SCAN+rVV10 elastic constants in VASP, 6 runs (100 atoms): 1,189 to 3,548 s each on 16 vCPUs (AMD EPYC).", "HSE06 levels in VASP, 4 runs (100 atoms): 128 to 310 s each on 16 vCPUs (AMD EPYC).", "r²SCAN optical spectrum in VASP, 4 runs (100 atoms): 614 to 942 s each on 16 vCPUs (AMD EPYC).", "r²SCAN response to a field in VASP (100 atoms): 2,953 s on 16 vCPUs (AMD EPYC).", "r²SCAN+rVV10 force constants in VASP (100 atoms): 1,356 s on 16 vCPUs (Intel Xeon)."]}